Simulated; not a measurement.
{"formula": "Ta2CrPt9", "space_group": "P4/mmm", "property": "orbital make-up of the electronic states", "method": {"name": "r²SCAN, with Löwdin's projections of the states", "program": "our DFT code", "known_error": "In our tests on 61 crystals, our DFT code and VASP agreed within 0.05 eV on a centre and 1 point on a share nine times in ten, but another choice of orbitals often changes a share by 10 to 60% of itself, and typically moves a centre by 0.1 eV, or by 0.3 for an early metal's d and 0.7 for a metal's p."}, "notes": ["Our DFT code projects the states on free atoms' orbitals, made orthogonal by Löwdin's method, and our own script averages over energy, so counts and shares are approximate.", "A shell's centre is the mean energy of the middle 80% of its filled states, over all its element's atoms, and its marks are the means around their 10% and 90% points. Its count includes its share of the bonds, so a formally empty shell has one too.", "Energies are from the Fermi level, and states are counted down to −12 eV, or −17 for Ta 5d and Cr 3d. A shell may have gaps between its marks, so its centre is a mean and needn't be a level. Weight in a distant band can pull a mark far out, and the centre too.", "Densities of states are of both spins, and are converged to about 5%, except beside narrow peaks and in dips. Those at the Fermi level are averaged over about 0.1 eV, so beside a steep edge they take in its tail.", "The rest of the states lies in shells that aren't named, such as most elements' outer s, or in no orbital, as between the atoms. Most metals' empty p shells aren't projected on, so their neighbours' counts and shares take in part of that weight.", "These states are calculated without spin–orbit coupling, which would split Pt 5d and Ta 5d.", "The remaining notes are on the crystal's structure and ground state.", "r²SCAN puts the magnetic metals Cr, Fe and Co too low in energy beside many of their compounds, so one that has been made can seem unstable, most of all where that element is among its competing phases.", "r²SCAN can give a metal moments that are too large, or that the real one lacks, and can choose the wrong order."], "caution": "The crystal's structure or ground state is in some doubt; see the notes after the results.", "values": {"filled_shells": {"Ta 5d": {"electrons_per_atom": 3.8, "centre_eV": -4.39, "lower_mark_eV": -7.1, "upper_mark_eV": -1.3}, "Cr 3d": {"electrons_per_atom": 4.9, "centre_eV": -1.62, "lower_mark_eV": -4.8, "upper_mark_eV": -0.3}, "Pt 5d": {"electrons_per_atom": 8.9, "centre_eV": -4.05, "lower_mark_eV": -6.6, "upper_mark_eV": -1.4}}, "states_at_the_fermi_level_per_eV_per_atom": 0.25, "mean_states_per_eV_per_atom_in_ranges_from_the_fermi_level": {"−1.5 to 0 eV": 0.68, "−0.3 to 0 eV": 0.46, "0 to 0.3 eV": 0.14, "0 to 1.5 eV": 0.78}, "shares_at_the_fermi_level_percent": {"Pt 5d": 55, "Cr 3d": 23, "Ta 5d": 10, "the rest": 12}, "states_at_the_fermi_level_per_eV_per_atom_of_its_element": {"Ta 5d": 0.15, "Cr 3d": 0.71, "Pt 5d": 0.19}}, "structure": {"cell": {"a": 3.959, "c": 11.841}, "sites": [["Ta", "2g", 0, 0, 0.3254], ["Cr", "1a", 0, 0, 0], ["Pt", "1c", 0.5, 0.5, 0], ["Pt", "2e", 0, 0.5, 0.5], ["Pt", "2h", 0.5, 0.5, 0.3358], ["Pt", "4i", 0, 0.5, 0.1708]], "relaxed_in": "r²SCAN", "starting_structure": "a calculated one from the Alexandria database"}, "ground_state": {"method": "r²SCAN", "program": "our DFT code", "energy_above_hull_meV_per_atom": 19, "magnetic_order": "ferromagnetic", "kind_of_order_is_decided_in_this_method": false}, "notes_on_the_results": {"notes": ["Within 1.5 eV of the Fermi level the density of states, per eV and atom and averaged over about 0.1 eV, is highest (1.20) at +0.95 eV. Within 1.5 eV of the Fermi level it is lowest (0.14) at +0.15 eV.", "The remaining notes are on the crystal's structure and ground state.", "The magnetic order is undecided, since the lowest states are too close to rank with confidence."]}, "run_times": {"this_property": ["Our DFT code, r²SCAN single point with density of states, 2 runs (12 atoms, 1,734-point k-mesh for the density of states, spin-polarised): 55 s (243 k-points) and 85 s (980 k-points) on 16 vCPUs (AMD EPYC)."]}}